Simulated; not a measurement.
{"formula": "CaPtAs", "space_group": "I4_1md", "property": "surface energy and work function", "of": {"face": "(0 0 1)", "terminations": ["Pt, with As at 1.20 Å, Ca at 2.42 Å and Pt at 3.62 Å beneath it as cut", "Ca, with As at 1.19 Å, Pt at 2.42 Å, Ca at 3.64 Å, As at 4.86 Å, Pt at 6.11 Å, Ca at 7.31 Å, As at 8.53 Å and Pt at 9.73 Å beneath it as cut"]}, "method": {"name": "r²SCAN on a slab", "program": "dft", "known_error": "In our r²SCAN tests, work functions were 0.2 eV too low on average and up to 0.7 (37 faces of 16 crystals), and five elements' mean surface energies within 21% of measurement; compounds' are untested."}, "notes": ["The surface stress is rough: in our test on one face of a metal, it went from 0.8 to 1.9 N/m with the mesh and the thickness.", "The cut breaks 11.4 Ca–As (3.22 Å) and 5.7 Pt–As (2.44 Å) bonds per nm², for the two new faces together.", "The slab's two sides differ, so its energy and stress are their means, and any pair of numbers is in the order of the terminations.", "The slab is bare and stoichiometric. A learned potential (PET-OMat) chose its cut and starting positions, from which r²SCAN relaxed it, with its middle held. A reconstruction may have been missed, and no other thickness was tried.", "The values leave out spin–orbit coupling."], "values": {"mean_surface_energy_J_per_m2": 1.13, "work_function_eV": [4.99, 2.24], "mean_tensile_surface_stress_averaged_over_directions_N_per_m": 0.4, "outer_atoms_move_out_from_slab_middle_A": [{"Pt": -0.26}, {"Ca": -0.44}]}, "structure": {"cell": {"a": 4.193, "c": 43.923}, "sites": [["Ca", "4a", 0, 0, 0], ["Ca", "4a", 0, 0, 0.1663], ["Ca", "4a", 0, 0, 0.3328], ["Pt", "4a", 0, 0, 0.5276], ["Pt", "4a", 0, 0, 0.6936], ["Pt", "4a", 0, 0, 0.8613], ["As", "4a", 0, 0, 0.4721], ["As", "4a", 0, 0, 0.6385], ["As", "4a", 0, 0, 0.8057]], "relaxed_in": "r²SCAN", "starting_structure": "a calculated one from the Materials Project", "slab": {"atoms": 36, "thickness_A": 22.0, "surface_cell": {"a": 4.19, "b": 8.39, "gamma": 90.0}}}, "ground_state": {"method": "r²SCAN", "program": "dft", "energy_above_hull_meV_per_atom": 7, "magnetic_order": "none"}, "notes_on_the_results": {"notes": ["Relaxing forms new Pt–Pt bonds of 2.68 Å, and doubles the face's cell.", "The remaining notes are on the crystal's structure and ground state.", "The crystal lies 7 meV per atom above another structure of this formula, one from Alexandria in space group I4_1md too but with its atoms arranged differently."]}, "run_times": {"this_property": ["The learned potential PET-OMat, first guess at the structure, which DFT may not use (18 atoms): 17 s on 4 vCPUs (AMD EPYC).", "The learned potential PET-OMat, screening and relaxations of candidate slabs, 3 runs (at most 112 atoms): from 59 s (1 face) to 8.9 min (13 faces) on 16 vCPUs, summing to 14 min.", "r²SCAN relaxation in a fixed cell, 4 runs (cell with vacuum): from 2.5 min (36 atoms, 45 k-points, 5 steps) to 17 min (108 atoms, 10 k-points, 7 steps) on 16 vCPUs (Intel Xeon), summing to 30 min.", "r²SCAN single point, 8 runs: from 54 s (36 atoms, 91 k-points, cell with vacuum) to 16 min (108 atoms, 21 k-points, cell with vacuum) on 16 vCPUs, summing to 50 min.", "Together these used 25 vCPU-hours.", "These runs were for 4 cuts of its faces together."]}}